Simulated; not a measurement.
{"formula": "TaWO5", "space_group": "C2/c", "property": "altermagnetism and spin splitting", "method": {"name": "r²SCAN+U (U = 3 eV on W)", "program": "dft", "known_error": "Its classing of a given order agreed with a second analysis for all 137 antiferromagnets in our tests, so it is as sure as the calculated order and structure."}, "notes": ["The values leave out spin–orbit coupling.", "The remaining notes are on the crystal's structure and ground state.", "The gap in r²SCAN+U may be too narrow, but a U on Mo or W can also open a gap in a crystal that is really a metal.", "The magnetic orders were compared without spin–orbit coupling, which is strong on W, and can change which is lowest.", "r²SCAN+U can choose the wrong magnetic order, or give one to a crystal that really has none.", "A U can give moments to a compound with one d electron that really has none, as it does the metal SrVO₃, and VO₂, whose ions really pair."], "caution": "Some of these results are doubtful; see the notes after them.", "structure": {"cell": {"a": 8.409, "b": 6.267, "c": 7.117, "beta": 114.77}, "sites": [["Ta", "4e", 0, 0.4714, 0.25], ["W", "4a", 0, 0, 0], ["O", "4e", 0, 0.1437, 0.25], ["O", "8f", 0.0148, 0.3158, 0.9545], ["O", "8f", 0.244, 0.0287, 0.6309]], "relaxed_in": "r²SCAN+U (U = 3 eV on W)", "starting_structure": "a calculated one from the Alexandria database"}, "values": {"is_altermagnet": false, "largest_spin_moment_within_a_sphere_μB": 0.41, "best_other_order_less_best_altermagnet_meV_per_magnetic_atom": -0.4}, "ground_state": {"method": "r²SCAN+U", "program": "dft", "energy_above_hull_meV_per_atom": 29, "magnetic_order": "antiferromagnetic"}, "notes_on_the_results": {"notes": ["In the calculated order, spins are opposed in all of the W–W pairs at 3.56 Å. The real crystal's pattern can be another.", "It isn't an altermagnet, since a translation takes one spin's atoms to the other's, which makes the two spins' bands the same at every k-point. Of the orders that were searched, the best altermagnet lies within 0.5 meV per W of it, which is too close to rank. That compares the best order of each sort on the structure and k-points of the search's rougher runs, and so leaves out what each gains by relaxing.", "The remaining notes are on the crystal's structure and ground state.", "Two compounds that might be among its lowest competing phases, W₈O₂₁ (from the Materials Project, space group Pbam, with 116 atoms in its primitive cell) and W₂₅O₇₃ (from the Materials Project, space group P2/c, with 196 atoms in its primitive cell), went uncalculated, so the energy above the hull may be too low."]}}